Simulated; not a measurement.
{"formula": "La2Rh3PdSi4", "space_group": "P-4m2", "property": "relaxed structure and formation energy", "method": {"name": "r²SCAN", "program": "dft", "known_error": "On alloys and other crystals with few anions or none in our tests, it missed measured formation enthalpies by 0.05 eV per atom and volumes by 1.5% on average. Its competing phases and elements may have used any of our builds. Put on one zero, their energies agreed within 0.13 meV per atom in nine of ten, but about one magnetic run in fifty ended in another state."}, "notes": ["A learned potential took the relaxation's first steps, and DFT finished it. No distortion of lower symmetry was looked for, except any that an order of spins or orbitals brings, so the crystal may be unstable against one.", "The hull is built from a list of measured and predicted phases of these elements, in the same method. Most of those were relaxed by a learned potential and then loosely by DFT, which in a few left the potential's cell as it was.", "In our tests the cohesive energies of 22 transition metals missed by 0.4 eV per atom on average, and a compound carries its elements' errors in proportion.", "The states at the Fermi level are averaged over about 0.1 eV.", "A label such as Rh1 counts that element's sites, in the structure's order.", "The formation energy is relative to double hcp La, fcc Rh, fcc Pd (ferromagnetic in r²SCAN, unlike the real metal; the moments lower that metal by about 10 meV per Pd atom) and diamond Si.", "Our list of phases has no other structure of this formula, so none was compared."], "values": {"formation_energy_eV_per_atom": -1.024, "energy_above_hull_meV_per_atom": 63, "cohesive_energy_eV_per_atom": 5.72, "band_gap_eV": 0.0, "states_at_fermi_level_per_eV_per_atom": 0.72, "unenhanced_sommerfeld_coefficient_mJ_per_K2_per_mol_of_atoms": 1.69, "density_g_per_cm3": 7.53, "volume_Å3_per_atom": 17.77, "magnetic_order": "none", "dimensions_of_bonding": 3, "is_polar": false, "nearest_neighbours_Å": {"Rh–Si": 2.44, "Pd–Si": 2.48, "La–Si": 3.2}, "neighbours": {"La": "8 Si (4 at 3.20 and 4 at 3.25 Å), 6 Rh (4 at 3.21 and 2 at 3.32 Å) and 2 Pd at 3.32 Å [1 more Si at 3.85 Å]", "Rh1": "4 Si at 2.48 Å, 4 Pd at 2.99 Å and 4 La at 3.32 Å", "Rh2": "5 Si (1 at 2.44 and 4 at 2.45 Å) and 4 La at 3.21 Å", "Pd": "4 Si at 2.48 Å, 4 Rh at 2.99 Å and 4 La at 3.32 Å", "Si1 and Si2": "4 Rh at 2.45 Å, 4 Si at 2.99 Å and 4 La at 3.20 Å", "Si3": "3 Rh (1 at 2.44 and 2 at 2.48 Å), 2 Pd at 2.48 Å and 4 La at 3.25 Å [1 more La at 3.85 Å]"}, "shortest_distances_of_other_pairs_Å": {"Rh–Rh": 3.87}, "lowest_mixture_of_other_formulas": [{"formula": "LaRh2Si2", "space_group": "I4/mmm", "share_of_atoms": 0.75, "formation_energy_eV_per_atom": -1.129, "structure_is_from": "the Materials Project"}, {"formula": "LaPd2Si2", "space_group": "I4/mmm", "share_of_atoms": 0.25, "formation_energy_eV_per_atom": -0.958, "structure_is_from": "the Materials Project"}], "energy_above_that_mixture_meV_per_atom": 63}, "structure": {"cell": {"a": 4.229, "c": 9.932}, "sites": [["La", "2g", 0, 0.5, 0.2579], ["Rh", "1a", 0, 0, 0], ["Rh", "2g", 0, 0.5, 0.6237], ["Pd", "1b", 0.5, 0.5, 0], ["Si", "1c", 0.5, 0.5, 0.5], ["Si", "1d", 0, 0, 0.5], ["Si", "2g", 0, 0.5, 0.8697]], "relaxed_in": "r²SCAN", "before_relaxation": {"source": "a calculated one from the Alexandria database", "space_group": "P-4m2", "cell": {"a": 4.237, "c": 10.001}, "sites": [["La", "2g", 0, 0.5, 0.2593], ["Rh", "1a", 0, 0, 0], ["Rh", "2g", 0, 0.5, 0.6241], ["Pd", "1b", 0.5, 0.5, 0], ["Si", "1c", 0.5, 0.5, 0.5], ["Si", "1d", 0, 0, 0.5], ["Si", "2g", 0, 0.5, 0.8685]]}}, "notes_on_the_results": {"notes": ["No lower state came from starting with parallel or opposed spins. The first, coarse run had moments, which died in the relaxation."]}, "run_times": {"relaxation_and_ground_state": ["The learned potential PET-MAD, first guess at the structure, which DFT may not use (10 atoms): 16 s on 4 vCPUs (AMD EPYC).", "r²SCAN single point, 8 runs (10 atoms): from 11 s (196 k-points, light settings) to 24 s (196 k-points, spin-polarised, light settings) on 4 vCPUs (AMD EPYC), summing to 2.3 min.", "r²SCAN single point, 3 runs (20 atoms, spin-polarised, light settings): from 17 s (100 k-points) to 26 s (128 k-points) on 16 vCPUs (AMD EPYC), summing to 62 s.", "r²SCAN relaxation, 2 runs (10 atoms, 256 k-points, spin-polarised, 5 steps): 21 to 30 s each on 16 vCPUs (AMD EPYC).", "r²SCAN single point with band energies (10 atoms, 256 k-points, bands at 126 k-points): 15 s on 16 vCPUs (AMD EPYC).", "Together these used 44 vCPU-minutes."]}}